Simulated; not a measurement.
{"formula": "CsAcF4", "space_group": "P4/mmm", "property": "spin–orbit splittings at the band edges", "method": {"name": "r²SCAN with spin–orbit coupling", "program": "dft", "known_error": "In our tests on 11 semiconductors with no atom heavier than tellurium, r²SCAN's split-off energies were typically 5% under the measured ones (in Carrier and Wei, arXiv:cond-mat/0403409), while its gaps are usually too narrow, and its spin splittings have had only one test against measurement (Sakano et al., arXiv:1205.3005)."}, "notes": ["The bands, and so the gap, were made self-consistent with spin–orbit coupling, with no atom moved.", "The crystal has an inversion, which with time reversal keeps every level twofold, so no band's spins are split.", "The remaining notes are on the crystal's structure and ground state.", "The gap of a halide in r²SCAN is typically 25 to 35% too narrow, by our tests."], "caution": "The crystal's structure or ground state is in some doubt; see the notes after the results.", "values": {"r²SCAN_gap_without_the_coupling_eV": 6.73, "r²SCAN_gap_with_the_coupling_eV": 6.73, "valence_top_at": "M", "conduction_bottom_at": "Γ", "valence_spin_splitting_meV": 0, "valence_spin_splitting_coefficient_α_eV_Å": 0, "conduction_spin_splitting_meV": 0, "conduction_spin_splitting_coefficient_α_eV_Å": 0}, "structure": {"cell": {"a": 4.254, "c": 6.999}, "sites": [["Cs", "1a", 0, 0, 0], ["Ac", "1d", 0.5, 0.5, 0.5], ["F", "4i", 0, 0.5, 0.3042]], "relaxed_in": "r²SCAN", "starting_structure": "a calculated one from the Open Quantum Materials Database"}, "ground_state": {"method": "r²SCAN", "program": "dft", "energy_above_hull_meV_per_atom": 25, "magnetic_order": "none"}, "notes_on_the_results": {"notes": ["Without the coupling, neither edge is a threefold level that lies clear of the other bands, so no split-off energy is given.", "The remaining notes are on the crystal's structure and ground state.", "The crystal lies 25 meV per atom above another structure of this formula, one built by analogy with a form of KLaF₄, in space group Pnma."]}, "run_times": {"this_property": ["r²SCAN+SOC single point with band energies (6 atoms, 64 k-points, with a search for the band edges over many further k-points): 27 s on 16 vCPUs (AMD EPYC)."]}}